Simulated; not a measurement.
{"formula": "TmAu", "space_group": "Cmcm", "property": "relaxed structure and formation energy", "method": {"name": "r²SCAN", "program": "our DFT code", "known_error": "On compounds of trivalent lanthanides with 4f in the core in our tests, it missed measured volumes by 1.5% and five formation enthalpies by 0.1 eV per atom on average. Its competing phases and elements may have used one too. Put on one zero, their energies agreed within 0.13 meV per atom in nine of ten, but about one magnetic run in fifty ended in another state."}, "notes": ["A learned potential took the relaxation's first steps, and DFT finished it. No distortion of lower symmetry was looked for, except any that an order of spins or orbitals brings, so the crystal may be unstable against one.", "The values with spin–orbit coupling rest on a further run, with no atom moved. All the others leave it out. The coupling's change in the states at the Fermi level is from a coarse mesh of k-points, which in our tests left it up to 0.06 per eV per atom off.", "The hull is built from a list of measured and predicted phases of these elements, in the same method. Most of those were relaxed by a learned potential and then loosely by DFT, which in a few left the potential's cell as it was.", "The states at the Fermi level are averaged over about 0.1 eV.", "Tm is calculated as trivalent, with its 4f electrons held in the core, so their moment and levels are left out. Its PAW file is pslibrary's, regenerated with an added f projector that was set by agreement with VASP.", "Its values with spin–orbit coupling are our DFT code's without it, plus the changes that VASP finds in r²SCAN, since our DFT code can't add it with our PAW files that hold 4f electrons in the core."], "structure": {"cell": {"a": 3.644, "b": 10.773, "c": 4.588}, "sites": [["Tm", "4c", 0, 0.1388, 0.25], ["Au", "4c", 0, 0.411, 0.25]], "relaxed_in": "r²SCAN", "before_relaxation": {"source": "a calculated one from the Materials Project", "space_group": "Cmcm", "cell": {"a": 3.649, "b": 10.778, "c": 4.588}, "sites": [["Tm", "4c", 0, 0.1391, 0.25], ["Au", "4c", 0, 0.4112, 0.25]]}}, "values": {"formation_energy_eV_per_atom": -0.994, "energy_above_hull_meV_per_atom": 0, "band_gap_eV": 0.0, "states_at_fermi_level_per_eV_per_atom": 0.67, "unenhanced_sommerfeld_coefficient_mJ_per_K2_per_mol_of_atoms": 1.57, "density_g_per_cm3": 13.49, "volume_Å3_per_atom": 22.52, "magnetic_order_without_4f_moments": "none", "formation_energy_with_spin_orbit_eV_per_atom": -1.004, "band_gap_with_spin_orbit_eV": 0.0, "states_at_fermi_level_with_spin_orbit_per_eV_per_atom": 0.65, "dimensions_of_bonding": 3, "is_polar": false, "nearest_neighbours_Å": {"Tm–Au": 2.93}, "neighbours": {"Tm": "7 Au (1 at 2.93, 4 at 2.98 and 2 at 3.06 Å) and 2 Tm at 3.64 Å", "Au": "7 Tm (1 at 2.93, 4 at 2.98 and 2 at 3.06 Å) and 2 Au at 2.99 Å"}, "lowest_mixture_of_other_formulas": [{"formula": "Tm7Au10", "space_group": "Cmce", "share_of_atoms": 0.654, "formation_energy_eV_per_atom": -0.976, "structure_is_by_analogy": true}, {"formula": "Tm2Au", "space_group": "Pnma", "share_of_atoms": 0.346, "formation_energy_eV_per_atom": -0.75, "structure_is_from": "the Materials Project"}], "energy_above_that_mixture_meV_per_atom": -96}, "measured": ["Measured on TmAu (Pm-3m): volume 21.73 Å³/atom (diffraction)."], "notes_on_the_results": {"notes": ["The formation energy is relative to hcp Tm (with weak ferromagnetic 5d moments in r²SCAN; another order or stacking of that metal may lie slightly lower) and fcc Au.", "Only estimates put some other structures of this formula higher, so one may still be lower. They rest partly on a stored DFT result in VASP's r²SCAN, shifted by a fit to the scale of our DFT code's r²SCAN, and partly on a structure that a learned potential relaxed, and DFT didn't. The nearest are in space groups Pnma and Pm-3m, and are estimated to lie about 20 and 25 meV per atom higher.", "The relaxed crystal is itself among the listed phases, one from the Materials Project, and the Materials Project or the COD lists a sample in its space group.", "Formation energies here have false steps from one lanthanide to the next. The energy above the hull mostly cancels these steps. These calculations overstate the lanthanides' contraction. In our r²SCAN tests against measured cells, insulators' volumes were typically 2% too large with Pr or Nd and 1 to 2% too small with Dy to Tm, against 0.5% too large with Y, La or Lu.", "No lower state came from starting with parallel or opposed spins.", "In r²SCAN the crystal came out without moments, but a metal with much Tm can have a lower state with weak 5d moments, as the element has. Its formation energy, and any height above the hull, would then be slightly too high."]}, "run_times": {"relaxation_and_ground_state": ["The learned potential PET-OMat, first guess at the structure, which DFT may not use (4 atoms): 8 s on 4 vCPUs (Intel Xeon).", "Our DFT code, r²SCAN single point, 11 runs: from 5 s (4 atoms, 384 k-points, light settings) to 15 s (8 atoms, 192 k-points, spin-polarised, light settings) on 4 vCPUs (AMD EPYC), summing to 1.8 min.", "Our DFT code, r²SCAN relaxation (4 atoms, 420 k-points, 5 steps): 10 s on 4 vCPUs (AMD EPYC).", "Our DFT code, r²SCAN relaxation (4 atoms, 2,400 k-points, 8 steps): 24 s on 16 vCPUs (AMD EPYC).", "Our DFT code, r²SCAN single point with band energies (4 atoms, 480 k-points, bands at 369 k-points): 12 s on 4 vCPUs (AMD EPYC)."]}}